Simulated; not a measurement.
{"formula": "CuSe6Cl2", "space_group": "P-1", "property": "effective masses", "method": {"name": "r²SCAN+rVV10 without spin–orbit coupling or phonons, as the bare bands' conductivity masses, averaged over each edge's carriers at 300 K", "program": "The DFT code and BoltzTraP2 26.3.1"}, "notes": ["A carrier's mass is the harmonic mean over directions.", "The distance to the next band is the least at one k-point, among the states within 0.1 eV of the edge.", "The moments are held in their order, which a real crystal may have lost at 300 K. Another order, even of nearly the same energy, can halve or double a heavy mass.", "The remaining notes are on the crystal's structure and ground state.", "r²SCAN binds monovalent Cu in halides too weakly against divalent Cu and the metal, by 0.3 to 0.5 eV for each Cu atom in our tests against measurement. So it makes the real CuCl, CuBr and CuI unstable, and halides with less Cu too stable.", "Without a U, the gap in r²SCAN+rVV10 of a compound with moments on an open d shell can be several times too narrow.", "r²SCAN+rVV10 can choose the wrong magnetic order, or give one to a crystal that really has none."], "caution": "Some of these results are doubtful; see the notes after them.", "structure": {"cell": {"a": 4.102, "b": 7.599, "c": 7.828, "alpha": 68.15, "beta": 87.21, "gamma": 82.31}, "sites": [["Cu", "1a", 0, 0, 0], ["Se", "2i", 0.0687, 0.5215, 0.7688], ["Se", "2i", 0.1589, 0.726, 0.284], ["Se", "2i", 0.1753, 0.2194, 0.4795], ["Cl", "2i", 0.4068, 0.8629, 0.8691]], "relaxed_in": "r²SCAN+rVV10", "starting_structure": "a calculated one, made by putting other elements into a structure from the Materials Project or the Crystallography Open Database and relaxing it with the learned potential PET-OMat"}, "values": {"electron_mass_mₑ": 4.3, "electron_masses_by_direction_mₑ": {"at 14° from [10−1]": 2.7, "at 16° from [1−10]": 4.1, "at 32° from [111]": 13}, "electron_density_of_states_mass_mₑ": 6.3, "effective_density_of_conduction_states_at_300_K_per_cm3": 4e+20, "distance_to_the_next_conduction_band_of_its_spin_eV": 0.88, "hole_mass_mₑ": 3.8, "hole_masses_by_direction_mₑ": {"at 2° from a": 2.5, "at 14° from c": 4.4, "at 14° from the normal to the ac plane": 6.1}, "hole_density_of_states_mass_mₑ": 5.5, "effective_density_of_valence_states_at_300_K_per_cm3": 3.2e+20, "distance_to_the_next_valence_band_of_its_spin_eV": 0.0}, "ground_state": {"method": "r²SCAN+rVV10", "program": "dft", "energy_above_hull_meV_per_atom": 29, "magnetic_order": "antiferromagnetic"}, "notes_on_the_results": {"notes": ["The gap of these bands, 0.54 eV, is well under HSE06's, 1.36, but HSE06 can overstate the gaps of such compounds, so either may be the nearer.", "The magnetic cell is twice as large as the crystal's primitive cell. That folds the bands, so the next band can be the same one, brought from another wavevector.", "The remaining notes are on the crystal's structure and ground state.", "The crystal's relaxation moved far from the starting structure."], "on_the_method": {"known_error": "We have no test on magnets or on bands as narrow as its electrons' and holes', whose masses depend strongly on the functional, and whose real carriers often hop as small polarons."}}, "run_times": {"this_property": ["r²SCAN+rVV10 single point with band energies, 6 runs (18 atoms, 96 k-points, spin-polarised): from 29 s (bands at 2 k-points) to 3.2 min (bands at 320 k-points) on 16 vCPUs (Intel Xeon), summing to 11 min.", "BoltzTraP2, band interpolation and Boltzmann transport (18 atoms, 10 bands, 592 irreducible k-points): 8 s on 4 vCPUs (Intel Xeon).", "Together these used 2.9 vCPU-hours."]}}